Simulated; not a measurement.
{"formula": "CaY2Ag3", "space_group": "P-3m1", "property": "relaxed structure and formation energy", "method": {"name": "r²SCAN", "program": "dft", "known_error": "On alloys and other crystals with few anions or none in our tests, it missed measured formation enthalpies by 0.05 eV per atom and volumes by 1.5% on average. Its competing phases and elements may have used any of our builds. Put on one zero, their energies agreed within 0.13 meV per atom in nine of ten, but about one magnetic run in fifty ended in another state."}, "notes": ["A learned potential took the relaxation's first steps, and DFT finished it. No distortion of lower symmetry was looked for, except any that an order of spins or orbitals brings, so the crystal may be unstable against one.", "The hull is built from a list of measured and predicted phases of these elements, in the same method. Most of those were relaxed by a learned potential and then loosely by DFT, which in a few left the potential's cell as it was.", "In our tests the cohesive energies of 22 transition metals missed by 0.4 eV per atom on average, and a compound carries its elements' errors in proportion.", "The states at the Fermi level are averaged over about 0.1 eV.", "A label such as Y1 counts that element's sites, in the structure's order.", "The formation energy is relative to fcc Ca, hcp Y (ferromagnetic in r²SCAN, unlike the real metal; the moments lower that metal by about 40 meV per Y atom) and fcc Ag."], "structure": {"cell": {"a": 5.14, "c": 12.623}, "sites": [["Ca", "2d", "1/3", "2/3", 0.1675], ["Y", "1a", 0, 0, 0], ["Y", "1b", 0, 0, 0.5], ["Y", "2d", "1/3", "2/3", 0.668], ["Ag", "2c", 0, 0, 0.2536], ["Ag", "2d", "1/3", "2/3", 0.4237], ["Ag", "2d", "1/3", "2/3", 0.9191]], "relaxed_in": "r²SCAN", "before_relaxation": {"source": "a calculated one from the Alexandria database", "space_group": "P-3m1", "cell": {"a": 5.159, "c": 12.717}, "sites": [["Ca", "2d", "1/3", "2/3", 0.1673], ["Y", "1a", 0, 0, 0], ["Y", "1b", 0, 0, 0.5], ["Y", "2d", "1/3", "2/3", 0.6669], ["Ag", "2c", 0, 0, 0.2529], ["Ag", "2d", "1/3", "2/3", 0.4229], ["Ag", "2d", "1/3", "2/3", 0.9177]]}}, "values": {"formation_energy_eV_per_atom": -0.301, "energy_above_hull_meV_per_atom": 17, "cohesive_energy_eV_per_atom": 3.46, "band_gap_eV": 0.0, "states_at_fermi_level_per_eV_per_atom": 0.6, "unenhanced_sommerfeld_coefficient_mJ_per_K2_per_mol_of_atoms": 1.42, "density_g_per_cm3": 6.23, "volume_Å3_per_atom": 24.06, "magnetic_order": "none", "dimensions_of_bonding": 3, "is_polar": false, "nearest_neighbours_Å": {"Y–Ag": 3.08, "Ca–Ag": 3.14}, "neighbours": {"Ca": "8 Ag (1 at 3.14, 6 at 3.16 and 1 at 3.23 Å) and 6 Y (3 at 3.62 and 3 at 3.64 Å)", "Y1": "8 Ag (6 at 3.14 and 2 at 3.20 Å) and 6 Ca at 3.64 Å", "Y2": "8 Ag (2 at 3.11 and 6 at 3.12 Å) and 6 Y at 3.65 Å", "Y3": "8 Ag at 3.08 to 3.19 Å, 3 Ca at 3.62 Å and 3 Y at 3.65 Å", "Ag1": "5 Y (1 at 3.11, 3 at 3.13 and 1 at 3.20 Å), 3 Ca at 3.16 Å and 6 Ag (3 at 3.66 and 3 at 3.68 Å)", "Ag2": "7 Y (1 at 3.08, 3 at 3.12 and 3 at 3.19 Å), 1 Ca at 3.23 Å and 6 Ag (3 at 3.54 and 3 at 3.66 Å)", "Ag3": "4 Ca (1 at 3.14 and 3 at 3.16 Å), 4 Y (3 at 3.14 and 1 at 3.17 Å) and 6 Ag (3 at 3.60 and 3 at 3.68 Å)"}, "lowest_mixture_of_other_formulas": [{"formula": "YAg", "space_group": "Pm-3m", "share_of_atoms": 0.667, "formation_energy_eV_per_atom": -0.323, "structure_is_from": "the Materials Project"}, {"formula": "CaAg", "space_group": "Pnma", "share_of_atoms": 0.333, "formation_energy_eV_per_atom": -0.308, "structure_is_by_analogy": true}], "energy_above_that_mixture_meV_per_atom": 17}, "notes_on_the_results": {"notes": ["Another structure of this formula, one from Alexandria in space group P4/mmm, lies 6 meV per atom below the crystal. That structure has a formation energy of −0.307 eV per atom and 24.2 Å³ per atom, and is listed with 6 atoms in its primitive cell. On its own mesh of k-points, that structure's gap is zero in r²SCAN.", "The CaAg in the mixture lies 2 meV per atom below a measured form, which is in space group Cmcm (COD 1509163).", "No lower state came from starting with parallel or opposed spins."]}, "run_times": {"relaxation_and_ground_state": ["The learned potential PET-MAD, first guess at the structure, which DFT may not use (12 atoms): 9 s on 4 vCPUs (Intel Xeon).", "r²SCAN single point, 9 runs (12 atoms): from 13 s (144 k-points, light settings) to 32 s (400 k-points) on 4 vCPUs (Intel Xeon), summing to 3.6 min.", "r²SCAN single point, 2 runs (24 atoms, 72 k-points, spin-polarised, light settings): 15 to 17 s each on 16 vCPUs (AMD EPYC).", "r²SCAN relaxation (12 atoms, 144 k-points, 4 steps): 8 s on 16 vCPUs (Intel Xeon).", "r²SCAN single point with band energies (12 atoms, 243 k-points, bands at 110 k-points): 10 s on 16 vCPUs (AMD EPYC).", "Together these used 29 vCPU-minutes."]}}